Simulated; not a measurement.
{"series": "Core levels after adsorption of CF2 on Ru(0001)", "what_changes": "how the surface is ended", "about": "These values are gathered from the members' own records, and the series may have further members that aren't given here. A pair of members is compared in the methods that have both. The methods disagree on it if two put it in opposite orders, each by more than any stated margin, and it's otherwise too close to tell if one is within that margin. Signs are counted likewise. A percentage is null where the mean size is within the margin. Agreement between methods doesn't show that they're right.", "quantities": [{"quantity": "F 1s binding energy from the Fermi level, in eV", "methods_and_checks": ["Plane-wave PAW DFT in VASP 6.6.1, as the difference of total energies with and without a core hole, corrected on a surface for the hole's periodic images. Each functional takes the same structure, which r²SCAN+rVV10 in our DFT code relaxed, mostly from a learned potential's proposal. Each element's binding energies are tied to one measured line, so the functionals' agreement on their size shows little, and it's their changes between members that test them. The runs have a frozen core, and on our test molecules r²SCAN's 2p shifts of Al, Si, P and S were on average 6 to 7% larger than all-electron PySCF's, by up to 0.6 eV, and some metals' were off by as large a share or more. A small shift whose initial- and final-state parts nearly cancel can be off by a larger one. A member with unlike atoms of an element gives the sort that its note names. Unless the quantity names an element, that atom can be of another element from one member to the next, as the one that binds comes first. Outside metals each face has its own zero, its vacuum level, so a change of binding energy between faces includes that of their potentials, and spectra wouldn't show it as it stands. Members can differ in their site and coverage, and their own records have the known errors."], "members": [{"member": "bare Ru(0001)", "note": "1s of F in CF2, bonded to C, and to Ru of the surface; its sort is unchecked against measurements", "r²SCAN": 685.09, "RPBE": 685.07, "PBEsol": 685.14}, {"member": "Ru(0001), with a full layer of H in fcc hollows", "note": "1s of F in CF2, bonded to C; its sort is unchecked against measurements", "r²SCAN": 685.75, "RPBE": 685.75, "PBEsol": 685.84}, {"member": "Ru(0001), with a quarter layer of O in hcp hollows (2×2)", "note": "1s of F in CF2, bonded to C, and to Ru of the surface; its sort is unchecked against measurements", "r²SCAN": 685.41, "RPBE": 685.39, "PBEsol": 685.46}], "agreement": {"margin": 0.1, "all methods": {"on_each_member's_sign": {"agree": 3, "disagree": 0}, "on_each_pair's_order": {"agree": 3, "disagree": 0}}, "RPBE against r²SCAN": {"on_each_member's_sign": {"agree": 3, "disagree": 0}, "on_each_pair's_order": {"agree": 3, "disagree": 0}, "mean_difference": -0.0133, "mean_absolute_difference_as_percent_of_the_mean_size": 0.0, "mean_absolute_difference_in_changes_between_members_as_percent_of_their_mean_size": 3.0}, "PBEsol against r²SCAN": {"on_each_member's_sign": {"agree": 3, "disagree": 0}, "on_each_pair's_order": {"agree": 3, "disagree": 0}, "mean_difference": 0.0633, "mean_absolute_difference_as_percent_of_the_mean_size": 0.0, "mean_absolute_difference_in_changes_between_members_as_percent_of_their_mean_size": 6.1}}}, {"quantity": "shift from free CF2's F bonded to C, in eV", "methods_and_checks": ["Plane-wave PAW DFT in VASP 6.6.1, as the difference of total energies with and without a core hole, corrected on a surface for the hole's periodic images. Each functional takes the same structure, which r²SCAN+rVV10 in our DFT code relaxed, mostly from a learned potential's proposal. Each element's binding energies are tied to one measured line, so the functionals' agreement on their size shows little, and it's their changes between members that test them. The runs have a frozen core, and on our test molecules r²SCAN's 2p shifts of Al, Si, P and S were on average 6 to 7% larger than all-electron PySCF's, by up to 0.6 eV, and some metals' were off by as large a share or more. A small shift whose initial- and final-state parts nearly cancel can be off by a larger one. A member with unlike atoms of an element gives the sort that its note names. Unless the quantity names an element, that atom can be of another element from one member to the next, as the one that binds comes first. Outside metals each face has its own zero, its vacuum level, so a change of binding energy between faces includes that of their potentials, and spectra wouldn't show it as it stands. Members can differ in their site and coverage, and their own records have the known errors."], "members": [{"member": "bare Ru(0001)", "note": "1s of F in CF2, bonded to C, and to Ru of the surface; counted from free CF2's F bonded to C; its sort is unchecked against measurements", "r²SCAN": -5.35, "RPBE": -5.41, "PBEsol": -5.21}, {"member": "Ru(0001), with a full layer of H in fcc hollows", "note": "1s of F in CF2, bonded to C; counted from free CF2's F bonded to C; its sort is unchecked against measurements", "r²SCAN": -4.73, "RPBE": -4.75, "PBEsol": -4.66}, {"member": "Ru(0001), with a quarter layer of O in hcp hollows (2×2)", "note": "1s of F in CF2, bonded to C, and to Ru of the surface; counted from free CF2's F bonded to C; its sort is unchecked against measurements", "r²SCAN": -4.87, "RPBE": -4.94, "PBEsol": -4.77}], "agreement": {"margin": 0.1, "all methods": {"on_each_member's_sign": {"agree": 3, "disagree": 0}, "on_each_pair's_order": {"agree": 3, "disagree": 0}}, "RPBE against r²SCAN": {"on_each_member's_sign": {"agree": 3, "disagree": 0}, "on_each_pair's_order": {"agree": 3, "disagree": 0}, "mean_difference": -0.05, "mean_absolute_difference_as_percent_of_the_mean_size": 1.0, "mean_absolute_difference_in_changes_between_members_as_percent_of_their_mean_size": 8.1}, "PBEsol against r²SCAN": {"on_each_member's_sign": {"agree": 3, "disagree": 0}, "on_each_pair's_order": {"agree": 3, "disagree": 0}, "mean_difference": 0.103, "mean_absolute_difference_as_percent_of_the_mean_size": 2.1, "mean_absolute_difference_in_changes_between_members_as_percent_of_their_mean_size": 11.3}}}, {"quantity": "C 1s binding energy from the Fermi level, in eV", "methods_and_checks": ["Plane-wave PAW DFT in VASP 6.6.1, as the difference of total energies with and without a core hole, corrected on a surface for the hole's periodic images. Each functional takes the same structure, which r²SCAN+rVV10 in our DFT code relaxed, mostly from a learned potential's proposal. Each element's binding energies are tied to one measured line, so the functionals' agreement on their size shows little, and it's their changes between members that test them. The runs have a frozen core, and on our test molecules r²SCAN's 2p shifts of Al, Si, P and S were on average 6 to 7% larger than all-electron PySCF's, by up to 0.6 eV, and some metals' were off by as large a share or more. A small shift whose initial- and final-state parts nearly cancel can be off by a larger one. A member with unlike atoms of an element gives the sort that its note names. Unless the quantity names an element, that atom can be of another element from one member to the next, as the one that binds comes first. Outside metals each face has its own zero, its vacuum level, so a change of binding energy between faces includes that of their potentials, and spectra wouldn't show it as it stands. Members can differ in their site and coverage, and their own records have the known errors."], "members": [{"member": "bare Ru(0001)", "note": "1s of C in CF2, bonded to 2 F, and to 2 Ru of the surface; its sort is unchecked against measurements", "r²SCAN": 286.51, "RPBE": 286.52, "PBEsol": 286.71}, {"member": "Ru(0001), with a full layer of H in fcc hollows", "note": "1s of C in CF2, bonded to 2 F, and to 2 Ru of the surface; its sort is unchecked against measurements", "r²SCAN": 287.06, "RPBE": 287.05, "PBEsol": 287.25}, {"member": "Ru(0001), with a quarter layer of O in hcp hollows (2×2)", "note": "1s of C in CF2, bonded to 2 F, and to 2 Ru of the surface; its sort is unchecked against measurements", "r²SCAN": 286.72, "RPBE": 286.72, "PBEsol": 286.92}], "agreement": {"margin": 0.1, "all methods": {"on_each_member's_sign": {"agree": 3, "disagree": 0}, "on_each_pair's_order": {"agree": 3, "disagree": 0}}, "RPBE against r²SCAN": {"on_each_member's_sign": {"agree": 3, "disagree": 0}, "on_each_pair's_order": {"agree": 3, "disagree": 0}, "mean_difference": 0.0, "mean_absolute_difference_as_percent_of_the_mean_size": 0.0, "mean_absolute_difference_in_changes_between_members_as_percent_of_their_mean_size": 3.6}, "PBEsol against r²SCAN": {"on_each_member's_sign": {"agree": 3, "disagree": 0}, "on_each_pair's_order": {"agree": 3, "disagree": 0}, "mean_difference": 0.197, "mean_absolute_difference_as_percent_of_the_mean_size": 0.1, "mean_absolute_difference_in_changes_between_members_as_percent_of_their_mean_size": 1.8}}}, {"quantity": "shift from free CF2's C bonded to 2 F, in eV", "methods_and_checks": ["Plane-wave PAW DFT in VASP 6.6.1, as the difference of total energies with and without a core hole, corrected on a surface for the hole's periodic images. Each functional takes the same structure, which r²SCAN+rVV10 in our DFT code relaxed, mostly from a learned potential's proposal. Each element's binding energies are tied to one measured line, so the functionals' agreement on their size shows little, and it's their changes between members that test them. The runs have a frozen core, and on our test molecules r²SCAN's 2p shifts of Al, Si, P and S were on average 6 to 7% larger than all-electron PySCF's, by up to 0.6 eV, and some metals' were off by as large a share or more. A small shift whose initial- and final-state parts nearly cancel can be off by a larger one. A member with unlike atoms of an element gives the sort that its note names. Unless the quantity names an element, that atom can be of another element from one member to the next, as the one that binds comes first. Outside metals each face has its own zero, its vacuum level, so a change of binding energy between faces includes that of their potentials, and spectra wouldn't show it as it stands. Members can differ in their site and coverage, and their own records have the known errors."], "members": [{"member": "bare Ru(0001)", "note": "1s of C in CF2, bonded to 2 F, and to 2 Ru of the surface; counted from free CF2's C bonded to 2 F; its sort is unchecked against measurements", "r²SCAN": -6.64, "RPBE": -6.49, "PBEsol": -6.23}, {"member": "Ru(0001), with a full layer of H in fcc hollows", "note": "1s of C in CF2, bonded to 2 F, and to 2 Ru of the surface; counted from free CF2's C bonded to 2 F; its sort is unchecked against measurements", "r²SCAN": -6.13, "RPBE": -5.99, "PBEsol": -5.84}, {"member": "Ru(0001), with a quarter layer of O in hcp hollows (2×2)", "note": "1s of C in CF2, bonded to 2 F, and to 2 Ru of the surface; counted from free CF2's C bonded to 2 F; its sort is unchecked against measurements", "r²SCAN": -6.27, "RPBE": -6.13, "PBEsol": -5.89}], "agreement": {"margin": 0.1, "all methods": {"on_each_member's_sign": {"agree": 3, "disagree": 0}, "on_each_pair's_order": {"agree": 2, "disagree": 0, "too_close_to_tell": 1}}, "RPBE against r²SCAN": {"on_each_member's_sign": {"agree": 3, "disagree": 0}, "on_each_pair's_order": {"agree": 3, "disagree": 0}, "mean_difference": 0.143, "mean_absolute_difference_as_percent_of_the_mean_size": 2.3, "mean_absolute_difference_in_changes_between_members_as_percent_of_their_mean_size": 2.0}, "PBEsol against r²SCAN": {"on_each_member's_sign": {"agree": 3, "disagree": 0}, "on_each_pair's_order": {"agree": 2, "disagree": 0, "too_close_to_tell": 1}, "mean_difference": 0.36, "mean_absolute_difference_as_percent_of_the_mean_size": 5.7, "mean_absolute_difference_in_changes_between_members_as_percent_of_their_mean_size": 23.5}}}, {"quantity": "shift from the substrate's own line, of a surface atom that the species has changed, in eV", "methods_and_checks": ["Plane-wave PAW DFT in VASP 6.6.1, as the difference of total energies with and without a core hole, corrected on a surface for the hole's periodic images. Each functional takes the same structure, which r²SCAN+rVV10 in our DFT code relaxed, mostly from a learned potential's proposal. Each element's binding energies are tied to one measured line, so the functionals' agreement on their size shows little, and it's their changes between members that test them. The runs have a frozen core, and on our test molecules r²SCAN's 2p shifts of Al, Si, P and S were on average 6 to 7% larger than all-electron PySCF's, by up to 0.6 eV, and some metals' were off by as large a share or more. A small shift whose initial- and final-state parts nearly cancel can be off by a larger one. A member with unlike atoms of an element gives the sort that its note names. Unless the quantity names an element, that atom can be of another element from one member to the next, as the one that binds comes first. Outside metals each face has its own zero, its vacuum level, so a change of binding energy between faces includes that of their potentials, and spectra wouldn't show it as it stands. Members can differ in their site and coverage, and their own records have the known errors."], "members": [{"member": "bare Ru(0001)", "note": "3d5/2 of surface Ru bonded to 9 Ru, and to C of the species; its sort is unchecked against measurements", "r²SCAN": -0.31, "RPBE": -0.3, "PBEsol": -0.3}, {"member": "Ru(0001), with a full layer of H in fcc hollows", "note": "3d5/2 of surface Ru bonded to 2 H and 9 Ru, and to C of the species; its sort is unchecked against measurements", "r²SCAN": -0.12, "RPBE": -0.12, "PBEsol": -0.15}, {"member": "Ru(0001), with a quarter layer of O in hcp hollows (2×2)", "note": "3d5/2 of surface Ru bonded to O and 9 Ru, and to C of the species; its sort is unchecked against measurements", "r²SCAN": 0.08, "RPBE": 0.08, "PBEsol": 0.07}], "agreement": {"margin": 0.1, "all methods": {"on_each_member's_sign": {"agree": 2, "disagree": 0, "too_close_to_tell": 1}, "on_each_pair's_order": {"agree": 3, "disagree": 0}}, "RPBE against r²SCAN": {"on_each_member's_sign": {"agree": 2, "disagree": 0, "too_close_to_tell": 1}, "on_each_pair's_order": {"agree": 3, "disagree": 0}, "mean_difference": 0.00333, "mean_absolute_difference_as_percent_of_the_mean_size": 2.0, "mean_absolute_difference_in_changes_between_members_as_percent_of_their_mean_size": 2.6}, "PBEsol against r²SCAN": {"on_each_member's_sign": {"agree": 2, "disagree": 0, "too_close_to_tell": 1}, "on_each_pair's_order": {"agree": 3, "disagree": 0}, "mean_difference": -0.01, "mean_absolute_difference_as_percent_of_the_mean_size": 9.8, "mean_absolute_difference_in_changes_between_members_as_percent_of_their_mean_size": 10.3}}}]}